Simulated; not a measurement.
{"formula": "CsRbCl6", "space_group": "P2/m", "property": "relaxed structure and formation energy", "method": {"name": "r²SCAN+rVV10", "program": "dft"}, "notes": ["The hull is built from a list of measured and predicted phases of these elements, in the same method. Most of those were relaxed by a learned potential and then loosely by DFT, which in a few left the potential's cell as it was.", "A label such as Cl1 counts that element's sites, in the structure's order.", "The formation energy is relative to bcc Cs, bcc Rb and Cl₂ molecules.", "DFT overbinds the Cl₃⁻ ion. In our test of the free ion, Cl⁻ and Cl₂ bind by 1.07 eV in CCSD(T), but by 1.50 in r²SCAN and 1.29 in HSE06. So a crystal that holds it can seem more stable than it is, by about that difference for each ion. In our tests on three salts of Br₃⁻ and I₃⁻, which are measured from the solid halogens, r²SCAN and HSE06 differed by under 0.1 eV, against 0.6 to 0.7 for those of F₃⁻.", "The gap of a halide in r²SCAN+rVV10 is typically 25 to 35% too narrow, by our tests."], "values": {"formation_energy_eV_per_atom": -1.306, "energy_above_hull_meV_per_atom": 10, "cohesive_energy_eV_per_atom": 2.49, "band_gap_eV": 2.68, "gap_is_direct": false, "least_direct_gap_eV": 2.81, "density_g_per_cm3": 3.06, "volume_Å3_per_atom": 29.25, "magnetic_order": "none", "dimensions_of_bonding": 3, "is_polar": false, "nearest_neighbours_Å": {"Cl–Cl": 2.29, "Cs–Cl": 3.35, "Rb–Cl": 3.35}, "neighbours": {"Cs": "14 Cl at 3.35 to 3.95 Å", "Rb": "8 Cl (2 at 3.35, 2 at 3.41 and 4 at 3.45 Å) [distorted RbCl₈ hexagonal bipyramid; 6 more Cl at 3.93 to 3.95 Å]", "Cl1": "2 Cl at 2.29 Å (180° apart)", "Cl2": "2 Cl at 2.30 Å (180° apart) and 4 Cs at 3.93 Å", "Cl3": "1 Cl at 2.29 Å, 2 Cs at 3.35 and 3.55 Å and 2 Rb at 3.45 Å", "Cl4": "1 Cl at 2.30 Å, 2 Rb at 3.35 and 3.41 Å and 2 Cs at 3.52 Å"}, "lowest_mixture_of_other_formulas": [{"formula": "CsCl3", "space_group": "Pnma", "share_of_atoms": 0.5, "formation_energy_eV_per_atom": -1.332, "structure_is_by_analogy": true}, {"formula": "RbCl3", "space_group": "Pnma", "share_of_atoms": 0.5, "formation_energy_eV_per_atom": -1.3, "structure_is_by_analogy": true}], "energy_above_that_mixture_meV_per_atom": 10}, "structure": {"cell": {"a": 5.106, "b": 5.981, "c": 7.897, "beta": 104.02}, "sites": [["Cs", "1a", 0, 0, 0], ["Rb", "1h", 0.5, 0.5, 0.5], ["Cl", "1c", 0, 0, 0.5], ["Cl", "1e", 0.5, 0.5, 0], ["Cl", "2m", 0.412, 0, 0.6973], ["Cl", "2n", 0.0995, 0.5, 0.7891]], "relaxed_in": "r²SCAN+rVV10", "before_relaxation": {"source": "a calculated one from the Open Quantum Materials Database", "space_group": "P-1", "cell": {"a": 5.789, "b": 7.583, "c": 7.726, "alpha": 95.11, "beta": 103.74, "gamma": 111.13}, "sites": [["Cs", "1a", 0, 0, 0], ["Rb", "1g", 0, 0.5, 0.5], ["Cl", "1b", 0, 0, 0.5], ["Cl", "1c", 0, 0.5, 0], ["Cl", "2i", 0.3355, 0.7183, 0.9191], ["Cl", "2i", 0.3412, 0.2425, 0.4466]]}}, "notes_on_the_results": {"notes": ["DFT reaches this structure both by itself and after a learned potential has taken the relaxation's first steps. No distortion of lower symmetry was looked for, except any that an order of spins or orbitals brings, so the crystal may be unstable against one.", "The crystal's relaxation began in space group P-1 with 8 atoms in the primitive cell, and ended within 0.03 Å of the higher symmetry of space group P2/m.", "No other structure of this formula was found to lie lower.", "No moments survive from a start with parallel spins.", "The band gap is indirect, from the zone-boundary point k = (0.5, 0.5, 0) to a point near k = (0.14, 0.03, 0.31). The least direct gap lies at a point near k = (0.27, 0.19, 0.05). Here k is in the reciprocal axes of the conventional cell."], "on_the_method": {"known_error": "On compounds with a large volume per atom in our tests, it missed measured formation enthalpies by 0.06 eV per atom and volumes by 1.7% on average. Its competing phases and elements may have used any of our builds. Put on one zero, their energies agreed within 0.13 meV per atom in nine of ten, but about one magnetic run in fifty ended in another state."}}, "run_times": {"relaxation_and_ground_state": ["The learned potential PET-MAD, first guess at the structure, which DFT may not use (8 atoms): 15 s on 4 vCPUs (AMD EPYC).", "r²SCAN+rVV10 single point, 2 runs (8 atoms, spin-polarised): 9 s (40 k-points) and 11 s (36 k-points) on 4 vCPUs (AMD EPYC).", "r²SCAN+rVV10 relaxation, 4 runs (8 atoms): from 5 s (48 k-points, 2 steps) to 20 s (192 k-points, 2 steps) on 16 vCPUs (Intel Xeon), summing to 47 s.", "r²SCAN+rVV10 relaxation (8 atoms, 24 k-points, 2 steps): 5 s on 4 vCPUs (AMD EPYC).", "r²SCAN+rVV10 single point with band energies, 3 runs (8 atoms, 48 k-points): from 6 s (bands at 83 k-points) to 7 s (bands at 75 k-points) on 16 vCPUs (Intel Xeon), summing to 20 s.", "Together these used 21 vCPU-minutes."]}}